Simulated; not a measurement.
{"material": "amorphous SiO₂/largely crystalline HfO₂ with an oxide layer of 50% P and 50% W", "family": "dipole layers between amorphous silica and largely crystalline hafnia", "design": {"dopant": "W", "codopant": "P", "share": 50}, "added_cations_1e14_per_cm2": {"P": 3.63, "W": 3.63}, "method": "Learned potentials made this structure. NEP89 quenched the two films, and PET-MAD relaxed them, and then, with every mass set to 25 u, melted the middle of the stack at 5000 K, held it at 3200 K for 4.5 ps, cooled it to 1400 K in 9 ps and then to 100 K, and relaxed it. r²SCAN at 500 eV (PAW, Γ point, dipole correction) then relaxed it for up to 12 steps, towards 0.12 eV/Å. Atoms tagged 0 stayed where the potentials put them, and those tagged 2 moved as one body. The undoped stacks' and crystalline oxides' values were calculated beforehand in the DFT code, with the same PAW files. A threshold shift is the vacuum step of a blank, which is the same stack with a layer of HfO₂, less this stack's. In trials with P alone, no chain of bonds joined the silica to the hafnia in 3 of 16 cells. The shift of such a cell is that of two separate faces with the oxide between them, and not of a bonded gate stack.", "check_against_measurements": "This method missed its check: for six elements, differences between mean shifts were 0.32 V off, where 0.25 was allowed and predicting no change gives 0.44. That supports a large change's direction, and not its size. The other quantities are unchecked. No measured shift was compared for P. No measured shift was compared for W.", "limits": "There is no silicon channel, gate metal or fixed charge, and the layer was put at the interface by hand. The potentials have no explicit long-range electrostatics. PET-MAD's energies favour large dipoles more than r²SCAN's do, so it probably exaggerates differences between layers. The slab's free faces can set its gap. The melt's height is fixed by an assumed volume for each oxide, which the added thickness mostly repeats.", "note": "This is one small glass. Its step scatters from glass to glass by 0.6 to 1.2 V, depending on the layer, so only the mean of many is a prediction. A state's shares are as the DFT code divides it among the atoms, and another division would give other shares.", "zero_of_the_shifts": "The blank only adds HfO₂ to HfO₂, which should shift nothing, yet its vacuum step lies 0.26 ± 0.05 V from that of the stack with no layer, for an unknown cause. So the zero of these shifts is unsure by about that much, and those from the blank were mostly more negative than the measured ones.", "threshold_shift_of_all_cells_V": {"mean": -0.335, "standard_error": 0.097, "cells": 124, "mean_from_the_stack_with_no_layer": -0.058}, "r2SCAN": {"vacuum_step_hafnia_less_silica_eV": -1.344, "slab_gap_eV": 2.302, "highest_filled_state_shares": {"O": 0.95, "Si": 0.0, "Hf": 0.01, "W": 0.0, "P": 0.04}, "lowest_empty_state_shares": {"O": 0.37, "Si": 0.0, "Hf": 0.04, "W": 0.58, "P": 0.01}, "threshold_shift_V": -0.6, "largest_force_left_eV_per_angstrom": 0.118, "dopants": {"P": {"effective_coordination_number": 3.87, "oxygen_bond_angstrom": 1.541, "share_of_its_oxygens_on_Si": 0.2, "share_of_its_oxygens_on_Hf": 0.33}, "W": {"effective_coordination_number": 4.38, "oxygen_bond_angstrom": 1.83, "share_of_its_oxygens_on_Si": 0.1, "share_of_its_oxygens_on_Hf": 0.55}}, "Si_O_Si_bridges": 45, "oxygens_on_one_Si": 6, "O_O_bonds": 0}, "structure_from_the_learned_potentials": {"cell_angstrom": [10.5, 10.5, 31.0], "elements": "O O O O O Si Si O Si Si Si Si O O O O O O Si O O O Si O Si Si O Si Si O O O O O O Si O O O O Si O O O O Si Si Si O O O Si Si Si O O O O O O O Si O O O Si O O Si Si O O Hf Hf O Hf Hf O Hf O O O O O Hf O O O O Hf O O Hf Hf Hf Hf Hf O Hf O O Hf Hf O O O O O O O O Hf O O Hf O Hf O O O O O Hf O O Hf O O O O O Hf O O O O Hf O Hf O O O Hf O O O O O O O O O O O O O O O W W O O W P O P O O O O O P W P", "tags": "111000101010110100111100010011000101110011101011010100111101110001110000212121122211121111122121111122212111222222222221211111122122211121121222111111111111111111111111111111", "positions_angstrom": [[7.352, 0.775, 10.119], [1.428, 7.676, 10.211], [9.801, 8.306, 12.89], [3.056, 2.138, 5.57], [9.836, 2.84, 7.863], [6.588, 8.017, 8.819], [9.162, 6.869, 12.422], [6.633, 6.939, 7.615], [2.84, 8.228, 9.629], [5.746, 5.693, 7.127], [5.766, 3.924, 12.534], [9.728, 3.36, 6.308], [0.291, 0.403, 12.396], [3.964, 6.535, 20.062], [7.892, 8.933, 8.665], [2.627, 0.198, 11.46], [4.562, 0.267, 6.737], [6.863, 2.815, 7.803], [6.217, 6.619, 11.651], [1.897, 2.612, 11.93], [6.352, 2.412, 12.302], [6.218, 7.305, 10.2], [1.737, 2.535, 6.404], [1.404, 1.349, 7.48], [3.181, 6.99, 6.983], [0.893, 6.13, 10.324], [0.522, 5.616, 8.812], [4.098, 9.515, 7.604], [9.544, 9.857, 12.335], [3.897, 9.11, 13.34], [2.936, 9.624, 8.755], [5.341, 8.984, 8.493], [10.031, 4.957, 6.434], [10.095, 3.565, 16.814], [1.696, 6.51, 6.582], [1.344, 1.18, 11.425], [3.814, 8.476, 10.88], [2.688, 6.797, 14.233], [3.284, 7.019, 8.617], [5.412, 4.876, 8.489], [3.893, 9.776, 11.846], [0.646, 1.489, 9.976], [6.259, 5.003, 11.425], [1.871, 3.975, 7.172], [4.12, 3.987, 12.566], [6.883, 3.196, 6.208], [2.0, 5.457, 14.907], [2.469, 4.079, 12.268], [3.531, 8.483, 6.481], [1.713, 4.51, 13.633], [0.426, 2.668, 5.448], [4.115, 7.575, 13.892], [5.512, 3.273, 8.603], [0.095, 1.511, 8.435], [10.014, 6.259, 11.185], [7.602, 7.193, 12.246], [1.983, 5.142, 11.091], [8.456, 5.021, 15.668], [6.562, 4.777, 6.078], [5.207, 0.19, 11.523], [9.24, 9.645, 10.754], [8.461, 10.232, 9.471], [9.449, 0.382, 8.337], [4.343, 6.039, 6.403], [8.344, 2.953, 5.6], [6.122, 1.419, 10.99], [5.426, 2.549, 10.036], [5.001, 6.867, 12.694], [0.892, 5.282, 7.273], [4.426, 1.811, 6.361], [4.299, 2.592, 7.784], [5.72, 2.302, 5.513], [7.481, 1.841, 25.122], [0.45, 8.031, 21.443], [2.228, 0.697, 25.542], [9.197, 0.14, 20.143], [3.98, 1.848, 25.122], [5.794, 9.469, 21.859], [5.795, 5.432, 20.186], [2.225, 5.951, 25.55], [0.478, 3.101, 23.543], [9.228, 8.391, 25.491], [5.705, 4.219, 21.852], [8.716, 3.036, 14.056], [4.072, 8.127, 21.474], [5.733, 0.697, 25.545], [5.63, 8.322, 17.899], [5.744, 1.665, 21.573], [2.276, 9.488, 21.877], [7.465, 8.098, 21.366], [9.196, 6.944, 21.5], [0.476, 5.626, 23.735], [3.976, 7.101, 25.119], [0.436, 2.771, 21.471], [9.229, 9.758, 24.013], [5.785, 0.258, 19.98], [7.512, 2.776, 21.4], [0.711, 1.439, 19.879], [9.09, 5.487, 20.027], [7.556, 1.41, 19.912], [9.226, 5.949, 25.552], [0.478, 1.844, 25.122], [5.73, 9.762, 24.017], [7.547, 9.437, 19.862], [5.728, 5.953, 25.549], [9.305, 1.622, 21.64], [6.676, 4.504, 13.882], [5.011, 7.366, 15.245], [7.481, 0.376, 23.724], [5.728, 3.139, 25.497], [9.229, 3.136, 25.505], [2.227, 9.765, 24.013], [2.225, 8.392, 25.485], [0.477, 8.352, 23.532], [7.479, 7.098, 25.122], [0.477, 0.379, 23.727], [9.228, 4.508, 24.03], [7.488, 3.099, 23.543], [5.724, 8.393, 25.491], [1.918, 2.419, 17.705], [3.979, 8.353, 23.533], [7.416, 6.644, 19.771], [2.36, 0.098, 20.14], [2.106, 4.337, 21.602], [2.083, 4.939, 18.57], [3.694, 3.83, 17.586], [4.096, 9.401, 19.976], [7.483, 8.348, 23.535], [3.977, 5.625, 23.736], [5.746, 3.242, 17.844], [3.982, 0.379, 23.729], [5.728, 4.513, 24.027], [2.23, 3.138, 25.497], [9.511, 0.708, 15.573], [0.61, 6.287, 20.091], [0.752, 8.522, 16.762], [0.476, 7.1, 25.119], [6.74, 1.882, 15.882], [4.021, 2.72, 21.382], [9.227, 0.692, 25.543], [9.185, 9.456, 21.895], [7.48, 5.625, 23.735], [2.225, 4.512, 24.026], [3.98, 3.101, 23.54], [9.642, 1.022, 18.096], [2.242, 1.768, 21.733], [9.044, 5.5, 13.391], [3.285, 8.881, 16.246], [7.294, 9.725, 15.471], [0.41, 9.382, 20.012], [2.958, 4.772, 15.972], [2.265, 7.008, 21.648], [9.311, 4.244, 21.828], [4.75, 5.733, 17.709], [3.946, 1.387, 19.844], [10.292, 3.658, 19.543], [7.469, 4.178, 19.958], [5.77, 6.904, 21.636], [4.455, 7.453, 17.056], [2.37, 5.587, 20.213], [0.456, 5.635, 15.653], [8.307, 0.105, 13.092], [7.96, 0.678, 14.896], [5.654, 1.92, 17.031], [5.811, 0.688, 17.913], [2.081, 8.852, 17.281], [4.247, 2.125, 16.431], [2.783, 7.61, 18.089], [4.026, 4.094, 19.829], [9.483, 5.753, 17.822], [2.2, 10.107, 18.161], [8.23, 4.421, 14.183], [0.228, 2.411, 18.225], [9.808, 5.068, 16.538]]}, "structure_after_r2SCAN": {"cell_angstrom": [10.5, 10.5, 31.0], "elements": "O O O O O Si Si O Si Si Si Si O O O O O O Si O O O Si O Si Si O Si Si O O O O O O Si O O O O Si O O O O Si Si Si O O O Si Si Si O O O O O O O Si O O O Si O O Si Si O O Hf Hf O Hf Hf O Hf O O O O O Hf O O O O Hf O O Hf Hf Hf Hf Hf O Hf O O Hf Hf O O O O O O O O Hf O O Hf O Hf O O O O O Hf O O Hf O O O O O Hf O O O O Hf O Hf O O O Hf O O O O O O O O O O O O O O O W W O O W P O P O O O O O P W P", "tags": "111000101010110100111100010011000101110011101011010100111101110001110000212121122211121111122121111122212111222222222221211111122122211121121222111111111111111111111111111111", "positions_angstrom": [[7.448, 0.837, 10.095], [1.462, 7.702, 10.212], [9.938, 8.36, 12.854], [3.056, 2.138, 5.57], [9.836, 2.84, 7.863], [6.588, 8.017, 8.819], [9.267, 6.955, 12.368], [6.633, 6.939, 7.615], [2.868, 8.237, 9.628], [5.746, 5.693, 7.127], [5.907, 3.966, 12.527], [9.728, 3.36, 6.308], [0.489, 0.393, 12.317], [4.556, 6.891, 19.818], [7.892, 8.933, 8.665], [2.794, 0.339, 11.315], [4.562, 0.267, 6.737], [6.863, 2.815, 7.803], [6.334, 6.654, 11.629], [1.992, 2.691, 11.893], [6.485, 2.456, 12.279], [6.229, 7.296, 10.178], [1.737, 2.535, 6.404], [1.404, 1.349, 7.48], [3.181, 6.99, 6.983], [0.958, 6.145, 10.295], [0.522, 5.616, 8.812], [4.098, 9.515, 7.604], [9.706, 9.903, 12.289], [4.047, 9.263, 13.25], [2.936, 9.624, 8.755], [5.341, 8.984, 8.493], [10.031, 4.957, 6.434], [10.513, 3.79, 16.635], [1.696, 6.51, 6.582], [1.47, 1.258, 11.359], [3.86, 8.52, 10.853], [2.874, 6.997, 14.148], [3.284, 7.019, 8.617], [5.412, 4.876, 8.489], [3.999, 9.868, 11.746], [0.678, 1.553, 9.958], [6.435, 5.039, 11.434], [1.871, 3.975, 7.172], [4.26, 4.04, 12.503], [6.883, 3.196, 6.208], [2.23, 5.637, 14.789], [2.609, 4.147, 12.2], [3.531, 8.483, 6.481], [1.9, 4.662, 13.549], [0.426, 2.668, 5.448], [4.287, 7.746, 13.793], [5.512, 3.273, 8.603], [0.095, 1.511, 8.435], [10.089, 6.278, 11.156], [7.714, 7.298, 12.164], [2.1, 5.182, 11.005], [8.693, 5.083, 15.608], [6.562, 4.777, 6.078], [5.35, 0.212, 11.446], [9.303, 9.659, 10.735], [8.488, 10.224, 9.469], [9.449, 0.382, 8.337], [4.343, 6.039, 6.403], [8.344, 2.953, 5.6], [6.229, 1.473, 10.97], [5.466, 2.578, 10.045], [5.105, 6.933, 12.623], [0.892, 5.282, 7.273], [4.426, 1.811, 6.361], [4.299, 2.592, 7.784], [5.72, 2.302, 5.513], [8.075, 2.184, 24.902], [1.023, 8.363, 21.231], [2.822, 1.04, 25.322], [9.759, 0.46, 19.938], [4.574, 2.191, 24.902], [6.369, 9.811, 21.641], [6.373, 5.768, 20.016], [2.819, 6.294, 25.33], [1.072, 3.444, 23.323], [9.822, 8.734, 25.271], [6.28, 4.553, 21.649], [8.938, 3.164, 13.876], [4.652, 8.477, 21.251], [6.327, 1.04, 25.325], [6.082, 8.612, 17.642], [6.313, 2.013, 21.353], [2.868, 9.828, 21.655], [8.038, 8.43, 21.156], [9.766, 7.282, 21.296], [1.07, 5.969, 23.515], [4.57, 7.444, 24.899], [1.005, 3.111, 21.258], [9.823, 10.102, 23.793], [6.356, 0.611, 19.781], [8.095, 3.103, 21.194], [1.278, 1.774, 19.675], [9.655, 5.818, 19.829], [8.137, 1.753, 19.7], [9.82, 6.292, 25.332], [1.071, 2.187, 24.902], [6.323, 10.105, 23.797], [8.106, 9.773, 19.656], [6.322, 6.296, 25.329], [9.888, 1.953, 21.435], [6.828, 4.55, 13.885], [5.308, 7.611, 15.062], [8.074, 0.719, 23.504], [6.321, 3.482, 25.277], [9.823, 3.479, 25.285], [2.821, 10.108, 23.793], [2.819, 8.735, 25.265], [1.071, 8.695, 23.312], [8.073, 7.441, 24.902], [1.071, 0.722, 23.507], [9.822, 4.851, 23.81], [8.081, 3.442, 23.323], [6.318, 8.736, 25.271], [2.443, 2.733, 17.483], [4.573, 8.696, 23.313], [7.975, 6.981, 19.582], [2.936, 0.442, 19.922], [2.689, 4.686, 21.395], [2.6, 5.259, 18.394], [4.17, 4.136, 17.397], [4.672, 9.757, 19.754], [8.077, 8.691, 23.315], [4.571, 5.968, 23.516], [6.241, 3.583, 17.725], [4.575, 0.722, 23.509], [6.322, 4.856, 23.807], [2.824, 3.482, 25.277], [10.123, 1.107, 15.281], [1.179, 6.619, 19.905], [1.129, 8.842, 16.706], [1.07, 7.443, 24.899], [7.31, 2.266, 15.795], [4.583, 3.065, 21.173], [9.821, 1.035, 25.323], [9.761, 9.786, 21.677], [8.074, 5.968, 23.516], [2.819, 4.855, 23.806], [4.574, 3.444, 23.32], [10.216, 1.265, 17.887], [2.814, 2.108, 21.526], [9.139, 5.625, 13.349], [3.624, 9.131, 16.041], [7.937, 10.13, 15.656], [0.987, 9.712, 19.813], [3.238, 4.974, 15.814], [2.857, 7.348, 21.431], [9.901, 4.579, 21.616], [5.159, 6.023, 17.415], [4.502, 1.758, 19.626], [10.832, 3.962, 19.318], [8.039, 4.514, 19.772], [6.339, 7.243, 21.45], [4.842, 7.756, 16.883], [2.955, 5.94, 20.008], [0.677, 5.886, 15.463], [8.538, 0.221, 13.07], [8.492, 1.002, 14.827], [6.187, 2.28, 16.889], [6.329, 1.03, 17.742], [2.483, 9.172, 17.134], [4.81, 2.474, 16.224], [3.217, 7.963, 17.971], [4.569, 4.468, 19.638], [9.829, 5.983, 17.644], [2.702, 10.456, 17.951], [8.392, 4.514, 14.126], [0.762, 2.683, 18.023], [10.1, 5.253, 16.378]]}, "run_times": ["melt and quench of 2 cells with the learned potential PET-MAD, 64 runs (174 atoms): 2,220 to 6,675 s each on 4 vCPUs (AMD EPYC, Intel Xeon).", "r²SCAN relaxation, 128 runs (174 atoms): 137 to 687 s each on 16 vCPUs (AMD EPYC, Intel Xeon).", "HSE06 single point, 4 runs (174 atoms): 412 to 804 s each on 16 vCPUs (AMD EPYC, Intel Xeon)."]}